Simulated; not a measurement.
{"fragment": "C2H5", "formula": "C2H5", "face": "NiSi₂(111)", "about": "Part of a network of reactions for the thermal atomic layer deposition of NiSi2 on itself. The slab was cut from the crystal at rev-vdW-DF2's lattice (a = 5.437 Å), and is 10.9 Å thick, with its lowest 50% of atoms held and Si outermost. In rev-vdW-DF2 it had the lowest surface energy of 18 endings of 9 low-index faces that aren't polar, each in its smallest cell, at chemical potentials midway between those of the film's equilibria with its two neighbouring solids. In rev-vdW-DF2's tests of this slab with Cl, CO and an adatom, a finer k-mesh than the energies' moved an energy of adsorption by up to 0.02 eV (2.5%), a wider cell (where the site was the same) by 0.009 eV (1.1%), and more held layers by 0.01 eV (1.2%), where the percentages are of those energies' mean size.", "method": "Plane-wave PAW DFT. rev-vdW-DF2 made the structures and vibrations, from starts that learned potentials proposed, and r²SCAN+rVV10, optB88-vdW and RPBE are single points on those structures. optB88-vdW is close kin to rev-vdW-DF2, so their agreement shows little, and RPBE has no dispersion, so it binds large fragments too weakly. A star marks what is adsorbed. Each fragment is alone in its cell on a clean face, where a film that grows is crowded and rough. Energies are electronic, with no zero-point energy unless they say so. The slab is Ni36Si72, with its lowest 54 atoms held, in a cell of 1.15 nm² by 27.5 Å, with a dipole correction. Its k-mesh is 2×2 shifted for structures and 3×3 shifted for energies, which are extrapolated from a Gaussian smearing of 0.2 eV. Each energy had a search for lower electronic states. rev-vdW-DF2's also tested for a magnet, and the other methods have spin only where it found one. Free molecules and solids were relaxed in rev-vdW-DF2 too, in cells and meshes of their own, and each method has one cutoff for them and the slab. Atoms count as bonded within 1.22 times the sum of their covalent radii plus 0.1 Å, and hollows of different stacking aren't told apart. Wavenumbers are with the slab held still, so by the reduced mass the stretch of a bond to one of its atoms is too low, by up to about half where that atom is much the lighter.", "search": "The learned potential PET-MAD relaxed 40 starts, which were made by docking it at random sites. It then tried 16 changes to the lowest. Another learned potential relaxed 96 more starts. DFT relaxed 2 of the proposed structures.", "known_errors": ["Against 9 binding energies of H, O and small molecules on Ru, Rh and Ir, derived from measurements, the mean absolute error was 0.33 eV (29% of the mean size) in rev-vdW-DF2, 0.49 (43%) in r²SCAN+rVV10, 0.33 (29%) in optB88-vdW and 0.29 (25%) in RPBE. In rev-vdW-DF2, all of them were too strong. RPBE's error is mostly that of NH₃ and two alkanes, which it binds too weakly or not at all. In rev-vdW-DF2, 7 differences between them of over 0.2 eV (0.61 on average) were 25% off, and 100% had the right sign. So rev-vdW-DF2 missed our pass mark (0.2 eV and 25%, with differences under 50% off and 85% right in sign). Trends between faces are barely tested. No measured case had a halogen, a precursor or a large ligand, or was on Mo or a compound.", "A random 75 early fragments were searched again, about three times as hard and from another seed. In rev-vdW-DF2 that found a state over 0.1 eV lower (3% of a mean formation energy) in 6 of them, by at most 0.8 eV. The larger ones among them had had about 50 to 65 starts on PET-MAD, where later ones have 112."], "formation_energy_eV": {"reaction": "2 CH4(g) → C2H5* + 1.5 H2(g)", "rev-vdW-DF2": 0.37, "r²SCAN+rVV10": 0.35, "optB88-vdW": 0.32, "RPBE": 0.99, "range": "0.67 eV, 132% of their mean size (0.05 eV without RPBE)", "signs": "agree"}, "in_rev-vdW-DF2": {"bonded": "C to 1 Si", "bonds_to_the_slab_Å": {"C1–Si(s)": [1.91]}, "own_bonds_Å": {"C1–H2": 1.1, "C1–H3": 1.1, "C1–C4": 1.53, "C4–H5": 1.1, "C4–H6": 1.1, "C4–H7": 1.1}, "bader_charge_e": -0.6, "bader_charges_e": {"C1": -0.64, "H2": 0.01, "H3": 0.01, "C4": 0.03, "H5": -0.01, "H6": 0.0, "H7": -0.01}, "work_function_eV": {"clean": 4.74, "with_it": 4.53}, "largest_move_of_a_slab_atom_Å": 0.05, "structure_Å": "C1 0.00 0.00 1.95; H2 -0.89 -0.60 2.20; H3 0.88 -0.61 2.21; C4 0.00 1.33 2.70; H5 0.90 1.93 2.46; H6 0.00 1.16 3.79; H7 -0.88 1.93 2.45; Si(s) 0.01 0.11 0.05"}, "run_times": ["a search for a fragment's poses with the learned potential PET-MAD (115 atoms): 286 s on 16 vCPUs (AMD EPYC).", "relaxations with a learned potential, and not DFT (115 atoms): 15 s on one shared H100.", "rev-vdW-DF2 relaxation of a slab, 3 runs (108 to 115 atoms): 33 to 277 s each on 16 vCPUs (AMD EPYC).", "rev-vdW-DF2 single point on a slab, with a search for lower electronic states, 3 runs (108 to 115 atoms): 26 to 662 s each on 16 vCPUs (AMD EPYC, Intel Xeon).", "r²SCAN+rVV10 single point on a slab, with a search for lower electronic states, 2 runs (108 to 115 atoms): 128 to 244 s each on 16 vCPUs (AMD EPYC, Intel Xeon).", "optB88-vdW single point on a slab, with a search for lower electronic states, 2 runs (108 to 115 atoms): 47 to 88 s each on 16 vCPUs (AMD EPYC).", "RPBE single point on a slab, with a search for lower electronic states, 2 runs (108 to 115 atoms): 45 to 49 s each on 16 vCPUs (AMD EPYC).", "rev-vdW-DF2 force constants of an adsorbate by finite differences in the DFT code, 2 runs (115 atoms): 394 to 641 s each on 16 vCPUs (AMD EPYC)."]}